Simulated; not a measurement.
{"formula": "SrPuN2", "space_group": "P6_3/mmc", "property": "electric field gradients and quadrupole couplings", "method": {"name": "r²SCAN", "program": "dft", "known_error": "In our tests on 74 crystals, none a known magnet or with a U, 83 quadrupole couplings lay typically 10% from the measured ones, but small ones can be far off, and in four salts with nearly degenerate d orbitals Fe's Mössbauer splittings were mostly 1.6 to 3 times too large."}, "notes": ["The gradients are for atoms at rest. Vzz is the tensor's principal value of largest size. A coupling is the size of eQVzz/h, for the isotope's tabulated quadrupole moment Q (Stone, IAEA, INDC(NDS)-0833, 2021).", "Spin–orbit coupling is left out, which can move the gradients at and beside Pu. In our tests it moved some heavy elements' by next to nothing, and Bi's in Bi₂Se₃ by over half.", "The gradients are those of the magnetic state, whose order, uneven filling of the orbitals or slight distortion can give a site a gradient or an asymmetry that the structure's symmetry forbids. Where it makes a site's atoms differ, the largest is given. An NQR line leaves out the hyperfine field of that order, which would split it.", "The remaining notes are on the crystal's structure and ground state.", "A partly filled 5f shell has several states in r²SCAN, and a calculation can end in one that is up to 0.1 eV per atom above the lowest, with another gap and another ranking of the magnetic orders.", "r²SCAN puts the filled 5f levels of plutonium too high and the empty ones too low, so the real gap may be much wider than r²SCAN's.", "With spin–orbit coupling a gap in r²SCAN is usually too narrow, so it needn't be nearer the real one than the gap without.", "r²SCAN can choose the wrong magnetic order, or give one to a crystal that really has none."], "caution": "The crystal's structure or ground state is in some doubt; see the notes after the results.", "values": {"sites": {"Sr": {"Vzz_1e21_V_per_m2": -9.26, "asymmetry": 0.0, "isotope": "87Sr", "quadrupole_coupling_size_MHz": 68.3, "highest_NQR_line_MHz": 11.4}, "Pu": {"Vzz_1e21_V_per_m2": null}, "N": {"Vzz_1e21_V_per_m2": 1.27, "asymmetry": 0.0, "Vzz_axis": "along c", "isotope": "14N", "quadrupole_coupling_size_MHz": 0.627, "highest_NQR_line_MHz": 0.47}}}, "structure": {"cell": {"a": 3.578, "c": 11.875}, "sites": [["Sr", "2c", "1/3", "2/3", 0.25], ["Pu", "2a", 0, 0, 0], ["N", "4f", "1/3", "2/3", 0.6]], "relaxed_in": "r²SCAN", "starting_structure": "a calculated one from the Alexandria database"}, "ground_state": {"method": "r²SCAN", "program": "dft", "energy_above_hull_meV_per_atom": 8, "magnetic_order": "ferromagnetic"}, "notes_on_the_results": {"notes": ["In 10²¹ V/m², Vzz comes out as +45.0 (asymmetry 0.00) at Pu. That isn't given as a value, since the f shell may be partly filled, and this calculation can't be relied on for which of its orbitals are filled.", "By Löwdin's projections, N's p orbital along the axis of Vzz holds 1.31 electrons, and the two across it 1.36 each on average. These counts move charge from anions to cations, so they compare only between sites with like neighbours, and to about 0.03 electron. In our tests an imbalance of under 0.2 electron followed the gradient poorly.", "The remaining notes are on the crystal's structure and ground state.", "The crystal lies 8 meV per atom above another structure of this formula, one built by analogy with a form of SrCeN₂, in space group R-3m.", "The ground state's moments on plutonium are the spins alone, without the orbital moments that spin–orbit coupling brings. The real moments on plutonium, and their order, may be quite different, or they may vanish.", "The gap depends on the magnetic order: on the k-points of the final runs in r²SCAN, an order with opposed spins at +4.3 meV per Pu has a gap about 0.3 eV wider than the given order's."]}, "run_times": {"this_property": ["r²SCAN single point with electric field gradients (8 atoms, 484 k-points, spin-polarised): 82 s on 4 vCPUs (Intel Xeon).", "r²SCAN single point (8 atoms, 484 k-points, spin-polarised): 76 s on 4 vCPUs (Intel Xeon).", "Together these used 11 vCPU-minutes."]}}